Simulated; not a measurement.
{"formula": "RbAsF6", "space_group": "R-3", "property": "Bader charges", "method": {"name": "r²SCAN, with Bader's analysis of the density", "program": "our DFT code", "known_error": "In our tests on over 100 crystals, our DFT code's and VASP's mean charges of an element differed by 0.01 e in the median, and by about 0.3 e at most, in perchlorates, where our DFT code's match a calculation with all the electrons."}, "notes": ["A Bader charge is not an oxidation state: in a salt it's usually smaller, and in an alloy it also counts how the atoms share the space.", "Our own script averages the atoms' charges, and gives any maximum of the density on a bond between two like atoms of a non-metal or metalloid to those atoms.", "The remaining notes are on the crystal's structure and ground state.", "The gap of a halide in r²SCAN is typically 25 to 35% too narrow, by our tests."], "structure": {"cell": {"a": 7.459, "c": 7.481}, "sites": [["Rb", "3a", 0, 0, 0], ["As", "3b", 0, 0, 0.5], ["F", "18f", 0.0612, 0.2126, 0.6357]], "relaxed_in": "r²SCAN", "starting_structure": "a calculated one from the Materials Project"}, "values": {"mean_charges_e": {"Rb": 0.95, "As": 3.27, "F": -0.7}, "mean_basin_volumes_Å3": {"Rb": 25.4, "As": 5.0, "F": 15.0}}, "ground_state": {"method": "r²SCAN", "program": "our DFT code", "energy_above_hull_meV_per_atom": 0, "magnetic_order": "none"}, "run_times": {"this_property": ["Our DFT code, r²SCAN single point with Bader charges (8 atoms, 320 k-points): 9 s on 4 vCPUs (AMD EPYC)."]}}